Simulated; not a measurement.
{"formula": "Ni14GaP", "space_group": "P4/mmm", "property": "magnetic ground state among collinear orders", "method": {"name": "r²SCAN", "program": "dft", "known_error": "On metals of V to Ni other than oxides and halides in our tests, it told rightly whether a magnet has a net moment or is an antiferromagnet in 82 of 96, made strong magnets' net moments 14% too large on average, and gave moments to 13 of 22 that have no magnetic order. Its competing phases and elements may have used any of our builds. Put on one zero, their energies agreed within 0.13 meV per atom in nine of ten, but about one magnetic run in fifty ended in another state."}, "notes": ["The moments are spins alone, and a site's is that within a sphere whose radius is about 0.4 of its atom's shortest bond.", "A label such as Ni1 counts that element's sites, in the structure's order.", "Moments that are too large can reverse the polarisation's sign, as they do in iron.", "In our tests r²SCAN made most magnetic metals' net moments too large, a few by over half. A weak moment can be several times too large, and even a large one may not be real."], "caution": "Some of these results are doubtful; see the notes after them.", "values": {"magnetic_order": "ferromagnetic", "kind_of_order_is_decided_in_this_method": true, "net_moment_μB_per_formula_unit": 7.95, "magnetisation_T": 0.55, "site_moments_μB": {"Ni1": 0.77, "Ni2": 0.88, "Ni3": 0.39, "Ni4": 0.78, "Ni5": 0.59, "Ga": -0.03}, "spin_polarisation_at_fermi_level_percent": -73, "list_of_orders": [{"order": "parallel spins", "energy_meV_per_magnetic_atom": 0}, {"order": "no moments", "energy_meV_per_magnetic_atom": 56}]}, "structure": {"cell": {"a": 4.958, "c": 6.914}, "sites": [["Ni", "1a", 0, 0, 0], ["Ni", "1c", 0.5, 0.5, 0], ["Ni", "2e", 0, 0.5, 0.5], ["Ni", "2f", 0, 0.5, 0], ["Ni", "8r", 0.2536, 0.2536, 0.2497], ["Ga", "1b", 0, 0, 0.5], ["P", "1d", 0.5, 0.5, 0.5]], "relaxed_in": "r²SCAN", "starting_structure": "a calculated one from the Alexandria database"}, "ground_state": {"method": "r²SCAN", "program": "dft", "energy_above_hull_meV_per_atom": 87}, "notes_on_the_results": {"notes": ["By their coarse meshes of k-points, the list's energies can be several meV off.", "The polarisation is averaged over about 0.1 eV, and is negative since it favours the minority spin.", "This is the lowest state found from 13 collinear starts. The list's distances and energies, per magnetic atom, are from rougher runs with fewer k-points, on the structure relaxed from parallel spins. With the two compared states relaxed and with the full k-points, the best other state lies 54 meV per magnetic atom higher. The atoms that count as magnetic here are 6/7 of the Ni."]}}